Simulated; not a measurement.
{"formula": "Rb2NaYF6", "space_group": "Fm-3m", "property": "spin–orbit splittings at the band edges", "method": {"name": "r²SCAN with spin–orbit coupling", "program": "dft", "known_error": "In our tests on 11 semiconductors with no atom heavier than tellurium, r²SCAN's split-off energies were typically 5% under the measured ones (in Carrier and Wei, arXiv:cond-mat/0403409), while its gaps are usually too narrow, and its spin splittings have had only one test against measurement (Sakano et al., arXiv:1205.3005)."}, "notes": ["The bands, and so the gap, were made self-consistent with spin–orbit coupling, with no atom moved.", "The crystal has an inversion, which with time reversal keeps every level twofold, so no band's spins are split.", "The remaining notes are on the crystal's structure and ground state.", "The gap of a halide in r²SCAN is typically 25 to 35% too narrow, by our tests."], "structure": {"cell": {"a": 8.829}, "sites": [["Rb", "8c", 0.25, 0.25, 0.25], ["Na", "4a", 0, 0, 0], ["Y", "4b", 0.5, 0.5, 0.5], ["F", "24e", 0.2554, 0, 0]], "relaxed_in": "r²SCAN", "starting_structure": "a measured one from the Crystallography Open Database"}, "values": {"r²SCAN_gap_without_the_coupling_eV": 7.6, "r²SCAN_gap_with_the_coupling_eV": 7.59, "valence_top_at": "Γ", "conduction_bottom_at": "Γ", "valence_spin_splitting_meV": 0, "valence_spin_splitting_coefficient_α_eV_Å": 0, "conduction_spin_splitting_meV": 0, "conduction_spin_splitting_coefficient_α_eV_Å": 0}, "ground_state": {"method": "r²SCAN", "program": "dft", "energy_above_hull_meV_per_atom": 3, "magnetic_order": "none"}, "notes_on_the_results": {"notes": ["Without the coupling, the valence edge at Γ is a threefold level. With it, the second pair of levels there lies under 1 meV lower than the first, and the third 31 meV lower. The closest fit to one threefold level has a split-off energy of 31 meV. That doesn't count as a value, since without the coupling another level lies only 146 meV beyond it, and may be among those pairs.", "Without the coupling, the conduction edge isn't a threefold level that lies clear of the other bands, so it gets no split-off energy."]}, "run_times": {"this_property": ["r²SCAN+SOC single point with band energies (10 atoms, 4×4×4 k-mesh, with a search for the band edges over many further k-points): 5 s on 16 vCPUs (AMD EPYC)."]}}